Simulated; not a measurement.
{"formula": "Hf2ZnGe", "space_group": "P2_1/m", "property": "relaxed structure and formation energy", "method": {"name": "r²SCAN", "program": "dft", "known_error": "On alloys and other crystals with few anions or none in our tests, it missed measured formation enthalpies by 0.05 eV per atom and volumes by 1.5% on average. Its competing phases and elements may have used any of our builds. Put on one zero, their energies agreed within 0.13 meV per atom in nine of ten, but about one magnetic run in fifty ended in another state."}, "notes": ["A learned potential took the relaxation's first steps, and DFT finished it. No distortion of lower symmetry was looked for, except any that an order of spins or orbitals brings, so the crystal may be unstable against one.", "The values with spin–orbit coupling rest on a further run, with no atom moved. All the others leave it out.", "The hull is built from a list of measured and predicted phases of these elements, in the same method. Most of those were relaxed by a learned potential and then loosely by DFT, which in a few left the potential's cell as it was.", "In our tests the cohesive energies of 22 transition metals missed by 0.4 eV per atom on average, and a compound carries its elements' errors in proportion.", "The states at the Fermi level are averaged over about 0.1 eV.", "A label such as Hf1 counts that element's sites, in the structure's order.", "The formation energy is relative to hcp Hf, hcp Zn and diamond Ge.", "Our list of phases has no other structure of this formula, so none was compared."], "structure": {"cell": {"a": 5.364, "b": 3.745, "c": 7.674, "beta": 109.94}, "sites": [["Hf", "2e", 0.2162, 0.25, 0.4268], ["Hf", "2e", 0.7185, 0.25, 0.9287], ["Zn", "2e", 0.6259, 0.25, 0.291], ["Ge", "2e", 0.1317, 0.25, 0.7913]], "relaxed_in": "r²SCAN", "before_relaxation": {"source": "a calculated one from the Alexandria database", "space_group": "P2_1/m", "cell": {"a": 5.402, "b": 3.776, "c": 7.695, "beta": 110.07}, "sites": [["Hf", "2e", 0.214, 0.25, 0.4251], ["Hf", "2e", 0.7207, 0.25, 0.9283], ["Zn", "2e", 0.624, 0.25, 0.2916], ["Ge", "2e", 0.1321, 0.25, 0.7918]]}}, "values": {"formation_energy_eV_per_atom": -0.552, "energy_above_hull_meV_per_atom": 30, "cohesive_energy_eV_per_atom": 5.07, "band_gap_eV": 0.0, "states_at_fermi_level_per_eV_per_atom": 0.48, "unenhanced_sommerfeld_coefficient_mJ_per_K2_per_mol_of_atoms": 1.13, "density_g_per_cm3": 11.34, "volume_Å3_per_atom": 18.11, "magnetic_order": "none", "formation_energy_with_spin_orbit_eV_per_atom": -0.551, "band_gap_with_spin_orbit_eV": 0.0, "states_at_fermi_level_with_spin_orbit_per_eV_per_atom": 0.48, "dimensions_of_bonding": 3, "is_polar": false, "nearest_neighbours_Å": {"Zn–Ge": 2.48, "Hf–Zn": 2.73, "Hf–Ge": 2.76}, "neighbours": {"Hf1": "4 Zn (1 at 2.73, 2 at 2.77 and 1 at 2.98 Å), 3 Ge (2 at 2.77 and 1 at 2.98 Å) and 10 Hf at 3.42 to 3.88 Å", "Hf2": "4 Ge (3 at 2.76 and 1 at 2.96 Å), 3 Zn (2 at 2.76 and 1 at 2.99 Å) and 10 Hf at 3.40 to 3.88 Å", "Zn": "2 Ge at 2.48 Å (98° apart) and 7 Hf at 2.73 to 2.99 Å", "Ge": "2 Zn at 2.48 Å (98° apart) and 7 Hf at 2.76 to 2.98 Å"}, "shortest_distances_of_other_pairs_Å": {"Zn–Zn": 3.74, "Ge–Ge": 3.74}, "lowest_mixture_of_other_formulas": [{"formula": "Hf3Ge2", "space_group": "P4/mbm", "share_of_atoms": 0.625, "formation_energy_eV_per_atom": -0.759, "structure_is_from": "the Materials Project"}, {"formula": "HfZn2", "space_group": "Fd-3m", "share_of_atoms": 0.375, "formation_energy_eV_per_atom": -0.288, "structure_is_from": "the Materials Project"}], "energy_above_that_mixture_meV_per_atom": 30}, "notes_on_the_results": {"notes": ["No lower state came from starting with parallel spins."]}, "run_times": {"relaxation_and_ground_state": ["The learned potential PET-MAD, first guess at the structure, which DFT may not use (8 atoms): 11 s on 4 vCPUs (AMD EPYC).", "r²SCAN single point, 4 runs (8 atoms): from 11 s (240 k-points, light settings) to 23 s (240 k-points, spin-polarised, light settings) on 4 vCPUs (AMD EPYC), summing to 76 s.", "r²SCAN single point (8 atoms, 630 k-points): 10 s on 16 vCPUs (AMD EPYC).", "r²SCAN relaxation (8 atoms, 270 k-points, 6 steps): 16 s on 16 vCPUs (AMD EPYC).", "r²SCAN single point with band energies (8 atoms, 320 k-points, bands at 416 k-points): 17 s on 16 vCPUs (AMD EPYC).", "r²SCAN single point with density of states (8 atoms, 150 k-points, 1,200-point k-mesh for the density of states): 14 s on 16 vCPUs (AMD EPYC).", "r²SCAN+SOC single point with density of states (8 atoms, 150 k-points, 1,200-point k-mesh for the density of states): 51 s on 16 vCPUs (AMD EPYC).", "Together these used 35 vCPU-minutes."]}}